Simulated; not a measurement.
{"step": "CH3CH2NHCH3* → CH3CHNHCH3* + H*", "face": "Rh(111)", "about": "Part of a network of reactions for the thermal atomic layer deposition of Rh on itself. The slab was cut from the crystal at rev-vdW-DF2's lattice (a = 3.811 Å), and is 6.6 Å thick, with its lowest 50% of atoms held. In rev-vdW-DF2's tests of this slab with Cl, CO and an adatom, a finer k-mesh than the energies' moved an energy of adsorption by up to 0.01 eV (0.6%), a wider cell (where the site was the same) by 0.04 eV (2.1%), and more held layers by 0.06 eV (3.0%), where the percentages are of those energies' mean size. The clean slab has no moment in rev-vdW-DF2, but r²SCAN+rVV10 has a magnetic state that is 3 meV an atom lower, which isn't used.", "method": "Plane-wave PAW DFT in our DFT code. rev-vdW-DF2 made the structures and vibrations, from starts that learned potentials proposed, and r²SCAN+rVV10, optB88-vdW and RPBE are single points on those structures. optB88-vdW is close kin to rev-vdW-DF2, so their agreement shows little, and RPBE has no dispersion, so it binds large fragments too weakly. A star marks what is adsorbed. Each fragment is alone in its cell on a clean face, where a film that grows is crowded and rough. Energies are electronic, with no zero-point energy unless they say so. The slab is Rh64, with its lowest 32 atoms held, in a cell of 1.01 nm² by 25 Å, with a dipole correction. Its k-mesh is 2×2 shifted for structures and 3×3 shifted for energies, which are extrapolated from a Gaussian smearing of 0.2 eV. Each energy had a search for lower electronic states. rev-vdW-DF2's also tested for a magnet, and the other methods have spin only where it found one. Wavenumbers are with the slab held still, so by the reduced mass the stretch of a bond to one of its atoms is too low, by up to about half where that atom is much the lighter. Reactants and products are each at their lowest found, and apart, from runs that aren't among those timed here. Free molecules and solids were relaxed in rev-vdW-DF2 too, in cells and meshes of their own, and each method has one cutoff for them and the slab. Atoms count as bonded within 1.22 times the sum of their covalent radii plus 0.1 Å, and hollows of different stacking aren't told apart.", "search": "The learned potential PET-MAD began 18 scans and 40 guesses with the bonds half made, and refined the lowest, which it also tried at 24 other places. Another learned potential climbed from 32 copies of the lowest tops. DFT tried 3 of the lowest paths, and a lower one may exist. Moves between sites and conformers are taken to be faster than the step. One calculator jumped between all these structures, which is the likely cause of any warning on its trajectory's energy.", "known_errors": ["Against 15 barriers of small molecules on Ru, Rh, Ir and NiAl, derived from measurements (three are those of functionals that match molecular beams, one of them RPBE), the mean absolute error was 0.41 eV (46% of the mean size) in rev-vdW-DF2, 0.50 (55%) in r²SCAN+rVV10, 0.35 (39%) in optB88-vdW and 0.16 (18%) in RPBE. On average rev-vdW-DF2 put the 7 from the gas 0.56 eV (77%) too low, the 5 splittings on the surface 0.29 eV (31%) too low and the 3 recombinations 0.28 eV (22%) too high. In rev-vdW-DF2, 29 differences between them of over 0.2 eV (0.87 on average) were 58% off, and 86% had the right sign. So rev-vdW-DF2 missed our pass mark (0.2 eV and 25%, with differences under 50% off and 85% right in sign). RPBE met it. Trends between faces are barely tested. No measured case had a halogen, a precursor or a large ligand, or was on Mo or a silicide.", "A random 162 steps were searched again on PET-MAD alone, about three times as hard and from another seed. In rev-vdW-DF2 its top was over 0.1 eV lower (about 14% of a typical barrier) in 24, and that much higher in 11. Only 10 of the lower ones were converged saddles that lead to the products, and those were at most 0.5 eV lower.", "As a test of the program alone, VASP made r²SCAN+rVV10 single points on the same structures for 1099 steps of smaller fragments without spin. Its barriers differed from our DFT code's by a mean 0.004 eV (0.6% of their mean size), and by at most 0.03."], "outcome": "The top is a saddle that was converged on DFT's forces, with a negative curvature along its mode. DFT relaxations from its two sides gave the structures before and after it. Those could stop at 0.05 eV/Å, so either may be a shelf and no true minimum.", "top_above_the_reactants_eV": {"rev-vdW-DF2": 0.63, "r²SCAN+rVV10": 0.63, "optB88-vdW": 0.74, "RPBE": 0.76, "range": "0.13 eV, 19% of their mean size (0.11 eV without RPBE)"}, "top_above_the_free_molecule_eV": {"rev-vdW-DF2": -0.8, "r²SCAN+rVV10": -1.03, "optB88-vdW": -0.75, "RPBE": 0.5, "range": "1.53 eV, 199% of their mean size (0.28 eV without RPBE)", "signs": "differ, but only by RPBE's"}, "reaction_energy_eV": {"rev-vdW-DF2": -0.22, "r²SCAN+rVV10": -0.29, "optB88-vdW": -0.13, "RPBE": -0.04, "range": "0.25 eV, 147% of their mean size (0.16 eV without RPBE)", "signs": "agree"}, "rates": {"about": "By transition-state theory, at kT/h over the highest in free energy of the top and the two sides, with no tunnelling, diffusion or count of equivalent paths. Where two fragments meet, a constant is per site, and is to be multiplied by both coverages. The adsorbate's atoms vibrate harmonically on a rigid slab, with imaginary modes and those under 50 cm⁻¹ raised to that, which understates the entropy of what is loosely bound.", "°C": [200, 300, 400], "forward": {"rev-vdW-DF2_zero_point_change_to_the_top_eV": -0.16, "rev-vdW-DF2_prefactor_over_the_top_at_300_°C_per_s": "2.7e+12", "log10_rate_constant_per_s": {"rev-vdW-DF2": [7.3, 8.3, 8.9], "r²SCAN+rVV10": [7.4, 8.3, 9.0], "optB88-vdW": [6.1, 7.3, 8.1], "RPBE": [5.9, 7.1, 8.0], "range": [1.5, 1.2, 1.0], "range_without_RPBE": [1.3, 1.0, 0.9]}}, "backward": {"rev-vdW-DF2_zero_point_change_to_the_top_eV": -0.01, "rev-vdW-DF2_prefactor_over_the_top_at_300_°C_per_s": "1.0e+13", "log10_rate_constant_per_s": {"rev-vdW-DF2": [4.1, 5.7, 6.8], "r²SCAN+rVV10": [3.3, 5.1, 6.3], "optB88-vdW": [3.8, 5.5, 6.6], "RPBE": [4.6, 6.1, 7.2], "range": [1.3, 1.0, 0.9], "range_without_RPBE": [0.8, 0.6, 0.5]}}, "from_the_gas": {"about": "Of an ideal gas that is trapped at every collision, and then either leaves or takes this step, on 15 sites a nm².", "collisions_per_site_and_s_at_10_Pa": [11000.0, 9500.0, 8800.0], "log10_chance_per_collision": {"rev-vdW-DF2": [0.0, 0.0, 0.0], "r²SCAN+rVV10": [0.0, 0.0, 0.0], "optB88-vdW": [0.0, 0.0, 0.0], "RPBE": [-9.4, -8.5, -7.9], "range": [9.4, 8.5, 7.9], "range_without_RPBE": [0.0, 0.0, 0.0]}}}, "in_rev-vdW-DF2": {"apart": {"CH3CH2NHCH3*": "N to 1 Rh", "CH3CHNHCH3*": "C to 1 Rh; N to 1 Rh", "H*": "H to 3 Rh"}, "along_the_path": {"before": {"eV_against_the_top_on_the_structures_mesh": -0.59, "parting_C5–H6_Å": 1.11, "bonded": "N to 1 Rh"}, "top": {"eV_against_the_top_on_the_structures_mesh": 0.0, "parting_C5–H6_Å": 1.48, "bonded": "C to 1 Rh; H to 1 Rh; N to 1 Rh"}, "after": {"eV_against_the_top_on_the_structures_mesh": -0.72, "parting_C5–H6_Å": 2.55, "bonded": "C to 1 Rh; H to 3 Rh; N to 1 Rh"}}, "at_the_top": {"bonds_to_the_slab_Å": {"C5–Rh(s)": [2.27], "H6–Rh(s)": [1.67], "N8–Rh(s)": [2.15]}, "own_bonds_Å": {"C1–C5": 1.52, "C5–N8": 1.48, "N8–C10": 1.48}, "bader_charge_e": 0.14, "bader_charges_e": {"C1": 0.02, "C5": 0.17, "N8": -0.93, "C10": 0.29}, "work_function_eV": {"clean": 5.43, "with_it": 4.16}, "d_band_centre_of_the_bonded_atoms_when_clean_eV": -1.77, "largest_move_of_a_slab_atom_Å": 0.11, "wavenumbers_cm-1": "871i 63 80 110 208 224 229 238 278 316 470 532 628 801 919 930 988 1026 1039 1074 1130 1180 1277 1351 1387 1398 1429 1431 1435 1438 1696 2920 2925 2951 2989 3000 3018 3031 3294", "structure_Å": "C1 0.00 0.00 3.42; H2 -0.60 0.92 3.37; H3 1.06 0.29 3.38; H4 -0.20 -0.49 4.39; C5 -0.38 -0.91 2.26; H6 0.34 -0.07 1.30; H7 -1.45 -1.18 2.31; N8 0.40 -2.16 2.18; H9 1.39 -1.95 2.39; C10 -0.08 -3.23 3.08; H11 0.58 -4.11 2.97; H12 -0.09 -2.89 4.13; H13 -1.10 -3.52 2.77; Rh(s) -0.80 -0.31 0.11; Rh(s) 0.54 -2.66 0.09"}}, "notes": ["No barrier was sought between the gas and its adsorbed state."], "run_times": ["a search for a fragment's poses with the learned potential PET-MAD (77 atoms): 379 s on 16 vCPUs (AMD EPYC).", "a search for a step's saddles with the learned potential PET-MAD (77 atoms): 831 s on 16 vCPUs (AMD EPYC).", "rev-vdW-DF2 search for a saddle and its ends in our DFT code, with the learned potential PET-MAD choosing the steps (77 atoms): 832 s on 16 vCPUs (AMD EPYC).", "rev-vdW-DF2 relaxation of a slab in our DFT code (64 atoms): 27 s on 16 vCPUs (AMD EPYC).", "rev-vdW-DF2 single point on a slab in our DFT code, with a search for lower electronic states, 3 runs (64 to 77 atoms): 18 to 386 s each on 16 vCPUs (AMD EPYC, Intel Xeon).", "r²SCAN+rVV10 single point on a slab in our DFT code, with a search for lower electronic states, 2 runs (64 to 77 atoms): 101 to 143 s each on 16 vCPUs (AMD EPYC).", "optB88-vdW single point on a slab in our DFT code, with a search for lower electronic states, 2 runs (64 to 77 atoms): 40 to 148 s each on 16 vCPUs (AMD EPYC, Intel Xeon).", "RPBE single point on a slab in our DFT code, with a search for lower electronic states, 2 runs (64 to 77 atoms): 29 to 119 s each on 16 vCPUs (AMD EPYC, Intel Xeon).", "searches for saddles and their ends with a learned potential, and not DFT (77 atoms): 17 s on one shared H100.", "rev-vdW-DF2 force constants of an adsorbate by finite differences in our DFT code, 3 runs (77 atoms): 327 to 465 s each on 16 vCPUs (AMD EPYC)."]}